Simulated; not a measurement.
{"material": "amorphous SiO₂/largely crystalline HfO₂ with an oxide layer of 50% Sm and 50% Te", "family": "dipole layers between amorphous silica and largely crystalline hafnia", "design": {"dopant": "Sm", "codopant": "Te", "share": 50}, "added_cations_1e14_per_cm2": {"Sm": 3.63, "Te": 3.63}, "method": "Learned potentials made this structure. NEP89 quenched the two films, and PET-MAD relaxed them, and then, with every mass set to 25 u, melted the middle of the stack at 5000 K, held it at 3200 K for 4.5 ps, cooled it to 1400 K in 9 ps and then to 100 K, and relaxed it. r²SCAN in our DFT code at 500 eV (PAW, Γ point, dipole correction) then relaxed it for up to 12 steps, towards 0.12 eV/Å. Atoms tagged 0 stayed where the potentials put them, and those tagged 2 moved as one body. The undoped stacks' and crystalline oxides' values were calculated beforehand in our DFT code, with the same PAW files. A threshold shift is the vacuum step of a blank, which is the same stack with a layer of HfO₂, less this stack's. The learned potential is poor for open 4f shells, so it melted Y in place of Sm, and only the DFT relaxation tells the two apart. There Sm is trivalent, with its 4f electrons held in the core, so their levels are left out of the gap.", "check_against_measurements": "This method missed its check: for six elements, differences between mean shifts were 0.32 V off, where 0.25 was allowed and predicting no change gives 0.44. That supports a large change's direction, and not its size. The other quantities are unchecked. No measured shift was compared for Sm. No measured shift was compared for Te.", "limits": "There is no silicon channel, gate metal or fixed charge, and the layer was put at the interface by hand. The potentials have no explicit long-range electrostatics. PET-MAD's energies favour large dipoles more than r²SCAN's do, so it probably exaggerates differences between layers. The slab's free faces can set its gap. The melt's height is fixed by an assumed volume for each oxide, which the added thickness mostly repeats.", "note": "This is one small glass. Its step scatters from glass to glass by 0.6 to 1.2 V, depending on the layer, so only the mean of many is a prediction. A state's shares are as our DFT code divides it among the atoms, and another division would give other shares.", "caution": "Some of these results are doubtful; see the notes after them.", "zero_of_the_shifts": "The blank only adds HfO₂ to HfO₂, which should shift nothing, yet its vacuum step lies 0.26 ± 0.05 V from that of the stack with no layer, for an unknown cause. So the zero of these shifts is unsure by about that much, and those from the blank were mostly more negative than the measured ones.", "threshold_shift_of_all_cells_V": {"mean": -0.492, "standard_error": 0.078, "cells": 128, "mean_from_the_stack_with_no_layer": -0.228}, "r2SCAN": {"vacuum_step_hafnia_less_silica_eV": -0.455, "slab_gap_eV": 3.677, "highest_filled_state_shares": {"O": 0.95, "Si": 0.0, "Hf": 0.05, "Te": 0.0, "Sm": 0.0}, "lowest_empty_state_shares": {"O": 0.45, "Si": 0.0, "Hf": 0.06, "Te": 0.46, "Sm": 0.02}, "threshold_shift_V": -1.247, "largest_force_left_eV_per_angstrom": 0.468, "dopants": {"Sm": {"effective_coordination_number": 6.39, "oxygen_bond_angstrom": 2.375, "share_of_its_oxygens_on_Si": 0.1, "share_of_its_oxygens_on_Hf": 0.85}, "Te": {"effective_coordination_number": 2.99, "oxygen_bond_angstrom": 1.883, "share_of_its_oxygens_on_Si": 0.17, "share_of_its_oxygens_on_Hf": 0.58}}, "Si_O_Si_bridges": 45, "oxygens_on_one_Si": 6, "O_O_bonds": 0}, "structure_from_the_learned_potentials": {"cell_angstrom": [10.5, 10.5, 30.0], "elements": "O O O O O Si Si Si Si O Si Si O O O O O O O O Si Si O O Si Si O O O O Si O O Si Si O O Si O O Si Si Si Si O Si O O O O O O Si Si O O O Si O O O O O Si O O O O O Si O O Hf O Hf Hf Hf Hf O O O O O O O O O O O Hf O O O O O O O O O O O O O O Hf Hf Hf O O O O O Hf Hf Hf O O O O O Hf Hf Hf Hf Hf Hf O Hf O Hf Hf O O O O O Hf Hf O O Hf O O O Te O O O Te O O O Sm O Sm Sm O Sm O Te O O O O Te O", "tags": "0110100111100100111001010110001111000011111110111000011100000000001110012211112111212112212221211212122112122121212112121221222211221111212221121111111111111111111111", "positions_angstrom": [[1.5, 6.109, 8.799], [9.214, 1.438, 12.286], [0.385, 9.835, 11.815], [9.453, 1.032, 5.472], [10.429, 7.315, 12.616], [4.208, 8.184, 6.477], [9.647, 2.476, 6.267], [8.115, 4.934, 13.955], [0.826, 8.243, 11.674], [4.284, 9.352, 11.119], [8.146, 4.764, 9.652], [3.072, 6.487, 8.665], [7.533, 4.379, 8.168], [9.184, 3.96, 13.167], [8.498, 3.562, 5.853], [2.8, 2.696, 7.791], [2.197, 1.419, 10.118], [0.724, 2.922, 11.734], [5.08, 6.843, 12.065], [9.347, 2.106, 7.83], [7.524, 4.675, 6.582], [9.576, 2.985, 11.905], [7.769, 8.031, 7.911], [2.224, 0.898, 12.879], [6.704, 9.218, 7.94], [0.077, 6.753, 9.108], [2.658, 1.39, 15.646], [3.265, 4.152, 5.707], [8.193, 6.123, 6.197], [9.105, 8.671, 5.671], [2.091, 2.0, 11.651], [5.666, 4.038, 11.891], [9.211, 0.412, 9.964], [6.206, 2.679, 15.076], [9.963, 10.041, 5.983], [0.976, 9.902, 5.464], [5.645, 8.907, 6.755], [2.952, 1.328, 8.656], [5.485, 1.228, 11.238], [5.421, 2.206, 13.712], [6.136, 5.592, 11.74], [3.89, 7.776, 11.333], [9.383, 10.484, 11.522], [5.028, 2.542, 12.172], [9.46, 5.71, 9.61], [2.338, 2.895, 6.234], [8.372, 9.391, 12.102], [3.697, 6.782, 10.092], [6.913, 5.614, 10.318], [3.351, 7.867, 7.83], [0.69, 3.065, 6.102], [9.98, 10.101, 7.605], [4.397, 5.188, 6.345], [5.109, 10.459, 10.211], [6.066, 9.368, 9.452], [7.337, 5.896, 12.834], [5.934, 4.643, 6.142], [2.359, 10.478, 6.079], [3.961, 5.355, 7.913], [3.424, 9.337, 5.657], [2.252, 0.192, 7.711], [2.692, 1.472, 5.484], [4.458, 0.77, 8.919], [8.807, 7.499, 6.804], [10.143, 7.243, 7.667], [4.354, 6.725, 5.73], [0.401, 7.94, 10.136], [8.691, 3.521, 10.612], [3.082, 4.242, 15.213], [9.003, 0.622, 8.387], [7.481, 0.161, 7.957], [2.409, 7.936, 12.015], [3.89, 4.981, 24.107], [5.04, 3.23, 24.532], [2.76, 8.475, 20.286], [1.558, 8.433, 17.047], [3.247, 2.876, 16.896], [0.192, 0.057, 19.2], [10.29, 3.24, 24.536], [3.906, 10.164, 20.195], [1.014, 8.511, 19.142], [1.469, 3.236, 20.792], [2.598, 3.238, 24.483], [3.328, 8.501, 18.128], [5.361, 4.982, 22.718], [9.442, 2.05, 17.52], [6.552, 5.184, 18.761], [5.36, 8.483, 22.716], [10.287, 10.239, 24.531], [7.888, 1.273, 20.385], [7.845, 10.238, 24.482], [7.887, 8.487, 22.524], [5.361, 1.485, 22.713], [1.199, 3.686, 16.89], [2.596, 10.235, 24.479], [1.432, 10.362, 20.826], [1.379, 6.728, 20.918], [2.64, 1.49, 22.524], [2.382, 6.57, 16.451], [2.638, 8.489, 22.519], [6.999, 8.507, 14.493], [5.038, 10.234, 24.529], [5.035, 6.732, 24.531], [5.103, 9.792, 16.129], [7.737, 5.191, 20.348], [1.226, 10.24, 23.006], [2.938, 1.496, 20.321], [7.889, 4.986, 22.526], [10.286, 6.736, 24.532], [6.744, 1.339, 18.794], [7.844, 6.74, 24.482], [10.339, 7.164, 17.36], [6.479, 3.234, 23.006], [8.72, 7.922, 13.463], [1.229, 3.24, 23.008], [6.608, 10.237, 20.943], [8.924, 9.907, 19.886], [7.89, 1.489, 22.525], [9.777, 1.818, 20.018], [7.848, 3.237, 24.483], [2.867, 4.854, 20.368], [3.888, 8.483, 24.104], [9.138, 8.487, 24.11], [0.277, 3.227, 18.887], [6.475, 6.734, 23.007], [9.142, 4.986, 24.11], [2.594, 6.739, 24.475], [3.894, 1.484, 24.107], [6.555, 6.735, 20.976], [0.121, 6.537, 19.296], [6.477, 10.235, 23.006], [0.11, 8.489, 22.72], [8.882, 7.024, 20.078], [9.425, 4.68, 19.343], [0.458, 10.13, 17.199], [4.031, 1.659, 18.387], [9.142, 1.489, 24.111], [7.477, 8.481, 20.364], [0.112, 1.492, 22.72], [2.639, 4.984, 22.522], [1.224, 6.738, 23.003], [6.394, 8.311, 18.7], [4.079, 3.2, 20.585], [0.11, 4.988, 22.718], [8.95, 0.806, 16.182], [1.582, 1.617, 18.754], [2.176, 9.22, 15.133], [8.749, 6.126, 14.829], [1.499, 5.13, 15.601], [5.83, 7.035, 16.243], [7.27, 1.556, 15.541], [1.402, 5.019, 18.988], [8.291, 7.832, 16.53], [9.541, 8.735, 14.981], [4.854, 6.551, 18.172], [5.265, 10.229, 18.286], [7.034, 3.242, 20.754], [5.621, 3.192, 18.9], [3.454, 2.851, 11.888], [1.474, 0.39, 14.626], [8.082, 9.954, 17.127], [3.82, 4.456, 18.252], [3.801, 6.7, 20.129], [7.035, 4.044, 14.735], [5.196, 8.333, 15.008], [5.211, 2.94, 16.321]]}, "structure_after_r2SCAN": {"cell_angstrom": [10.5, 10.5, 30.0], "elements": "O O O O O Si Si Si Si O Si Si O O O O O O O O Si Si O O Si Si O O O O Si O O Si Si O O Si O O Si Si Si Si O Si O O O O O O Si Si O O O Si O O O O O Si O O O O O Si O O Hf O Hf Hf Hf Hf O O O O O O O O O O O Hf O O O O O O O O O O O O O O Hf Hf Hf O O O O O Hf Hf Hf O O O O O Hf Hf Hf Hf Hf Hf O Hf O Hf Hf O O O O O Hf Hf O O Hf O O O Te O O O Te O O O Sm O Sm Sm O Sm O Te O O O O Te O", "tags": "0110100111100100111001010110001111000011111110111000011100000000001110012211112111212112212221211212122112122121212112121221222211221111212221121111111111111111111111", "positions_angstrom": [[1.5, 6.109, 8.799], [9.189, 1.474, 12.253], [0.362, 9.862, 11.81], [9.453, 1.032, 5.472], [10.406, 7.354, 12.662], [4.208, 8.184, 6.477], [9.647, 2.476, 6.267], [7.978, 4.96, 13.879], [0.79, 8.269, 11.691], [4.245, 9.373, 11.085], [8.109, 4.813, 9.641], [3.072, 6.487, 8.665], [7.533, 4.379, 8.168], [9.105, 3.98, 13.157], [8.498, 3.562, 5.853], [2.8, 2.696, 7.791], [2.101, 1.429, 10.039], [0.629, 3.036, 11.607], [5.052, 6.894, 12.033], [9.347, 2.106, 7.83], [7.524, 4.675, 6.582], [9.496, 3.033, 11.869], [7.769, 8.031, 7.911], [2.162, 1.064, 12.735], [6.704, 9.218, 7.94], [0.075, 6.755, 9.114], [2.429, 1.605, 15.404], [3.265, 4.152, 5.707], [8.193, 6.123, 6.197], [9.105, 8.671, 5.671], [2.005, 2.127, 11.512], [5.613, 4.096, 11.727], [9.194, 0.414, 9.96], [5.876, 2.813, 14.958], [9.963, 10.041, 5.983], [0.976, 9.902, 5.464], [5.645, 8.907, 6.755], [2.952, 1.328, 8.656], [5.436, 1.266, 11.196], [5.171, 2.33, 13.57], [6.084, 5.648, 11.639], [3.849, 7.802, 11.312], [9.354, 10.499, 11.522], [4.913, 2.636, 12.013], [9.458, 5.705, 9.605], [2.338, 2.895, 6.234], [8.357, 9.406, 12.121], [3.686, 6.785, 10.088], [6.874, 5.718, 10.224], [3.351, 7.867, 7.83], [0.69, 3.065, 6.102], [9.98, 10.101, 7.605], [4.397, 5.188, 6.345], [5.1, 10.469, 10.202], [6.062, 9.374, 9.451], [7.281, 5.904, 12.721], [5.934, 4.643, 6.142], [2.359, 10.478, 6.079], [3.961, 5.355, 7.913], [3.424, 9.337, 5.657], [2.252, 0.192, 7.711], [2.692, 1.472, 5.484], [4.458, 0.77, 8.919], [8.807, 7.499, 6.804], [10.143, 7.243, 7.667], [4.354, 6.725, 5.73], [0.363, 7.934, 10.157], [8.569, 3.559, 10.612], [2.645, 4.533, 14.834], [9.003, 0.622, 8.387], [7.481, 0.161, 7.957], [2.375, 7.948, 11.991], [3.21, 5.394, 23.718], [4.36, 3.643, 24.143], [2.054, 8.873, 19.842], [0.814, 8.702, 16.553], [2.72, 3.234, 16.545], [-0.478, 0.446, 18.733], [9.61, 3.652, 24.147], [3.219, 10.537, 19.854], [0.29, 8.903, 18.668], [0.828, 3.629, 20.418], [1.918, 3.65, 24.094], [2.648, 8.867, 17.756], [4.681, 5.394, 22.329], [9.055, 2.279, 17.108], [6.009, 5.673, 18.304], [4.68, 8.896, 22.326], [9.607, 10.651, 24.142], [7.301, 1.654, 20.037], [7.165, 10.65, 24.092], [7.207, 8.9, 22.135], [4.681, 1.897, 22.324], [0.695, 4.032, 16.458], [1.916, 10.647, 24.089], [0.736, 10.758, 20.394], [0.72, 7.188, 20.542], [1.96, 1.902, 22.134], [1.921, 6.88, 16.057], [1.958, 8.901, 22.13], [6.974, 8.736, 14.474], [4.357, 10.646, 24.139], [4.355, 7.144, 24.141], [4.826, 10.011, 15.756], [7.108, 5.627, 19.938], [0.546, 10.652, 22.616], [2.291, 1.88, 19.971], [7.209, 5.398, 22.137], [9.606, 7.148, 24.143], [6.239, 1.684, 18.399], [7.164, 7.153, 24.092], [9.844, 7.271, 17.028], [5.799, 3.646, 22.617], [8.728, 7.974, 13.572], [0.549, 3.653, 22.618], [5.908, 10.64, 20.517], [8.351, 10.318, 19.732], [7.21, 1.902, 22.136], [9.153, 2.216, 19.588], [7.167, 3.65, 24.094], [2.28, 5.229, 20.025], [3.208, 8.895, 23.715], [8.458, 8.899, 23.72], [-0.287, 3.604, 18.51], [5.795, 7.146, 22.618], [8.462, 5.398, 23.721], [1.914, 7.151, 24.085], [3.213, 1.896, 23.718], [5.95, 7.162, 20.595], [-0.479, 6.853, 18.966], [5.797, 10.647, 22.617], [-0.57, 8.901, 22.33], [8.14, 7.466, 19.31], [8.858, 5.039, 19.084], [0.153, 10.623, 16.695], [3.423, 2.057, 18.088], [8.462, 1.901, 23.721], [6.844, 8.911, 20.001], [-0.568, 1.905, 22.33], [1.959, 5.396, 22.132], [0.544, 7.15, 22.614], [5.889, 8.68, 18.235], [3.452, 3.596, 20.243], [-0.57, 5.4, 22.328], [8.601, 0.982, 15.84], [0.986, 2.009, 18.391], [1.86, 9.459, 14.783], [8.572, 6.166, 14.766], [1.069, 5.452, 15.168], [5.271, 7.252, 15.685], [6.784, 1.604, 15.533], [0.838, 5.378, 18.614], [7.635, 7.955, 16.665], [9.601, 8.768, 15.044], [4.028, 6.937, 17.604], [4.612, 10.605, 17.949], [6.446, 3.667, 20.372], [5.092, 3.595, 18.507], [3.375, 2.99, 11.62], [1.22, 0.65, 14.394], [8.068, 10.161, 17.055], [3.208, 4.808, 17.86], [3.14, 7.082, 19.742], [6.882, 4.064, 14.624], [5.062, 8.702, 14.515], [4.778, 3.247, 16.057]]}, "notes_on_the_results": {"known_limit": "Where our DFT code holds a lanthanide's 4f shell in the core, it uses pslibrary's PAW files with an added f projector. That projector was set by agreement with VASP, so a repeat in VASP isn't wholly independent. "}, "run_times": ["melt and quench of 2 cells with the learned potential PET-MAD, 64 runs (166 atoms): 2,149 to 7,914 s each on 4 vCPUs (AMD EPYC, Intel Xeon).", "r²SCAN relaxation in our DFT code, 128 runs (166 atoms): 129 to 959 s each on 16 vCPUs (AMD EPYC, Intel Xeon).", "HSE06 single point in our DFT code, 4 runs (166 atoms): 522 to 1,186 s each on 16 vCPUs (AMD EPYC, Intel Xeon)."]}